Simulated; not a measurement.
{"formula": "La2PdO2", "space_group": "I4/mmm", "property": "dielectric response", "method": {"name": "r²SCAN perturbation theory, at 0 K", "program": "dft"}, "notes": ["In our tests on crystals that have gaps under 1.5 eV and no Pb or Bi, the electronic permittivity was up to 40% off.", "The indices and the reflectance, at normal incidence, hold well below the gap and above the vibrations, and the polarisability is by Clausius and Mossotti's relation. A single permittivity is a mean over directions, and the single index and the reflectance follow from the mean electronic permittivity. The principal indices are listed lowest first, and the birefringence is their spread.", "Tensors have x along a and y in the plane of a and b, and a Born tensor is that of the atom at its site's listed position, with a row for each direction of the field.", "The listed frequencies are harmonic, at Γ and transverse, with each degenerate set given once. Stability away from Γ wasn't calculated."], "caution": "Some of these results are doubtful; see the notes after them.", "structure": {"cell": {"a": 4, "c": 12.913}, "sites": [["La", "4e", 0, 0, 0.3471], ["Pd", "2a", 0, 0, 0], ["O", "4d", 0, 0.5, 0.25]], "relaxed_in": "r²SCAN", "starting_structure": "a calculated one from the Alexandria database"}, "values": {"static_permittivity": 38.5, "electronic_permittivity": 14.4, "ionic_permittivity": 24.1, "refractive_index": 3.8, "principal_refractive_indices": [2.744, 4.226, 4.226], "birefringence": 1.482, "reflectance_below_the_gap": 0.34, "electronic_polarisability_Å3_per_formula_unit": 20.2, "static_permittivity_tensor": [[47.9, 0, 0], [0, 47.9, 0], [0, 0, 19.8]], "electronic_permittivity_tensor": [[17.9, 0, 0], [0, 17.9, 0], [0, 0, 7.53]], "born_charges_e": [{"site": "La", "mean": 4.47, "tensor": [[4.49, 0, 0], [0, 4.49, 0], [0, 0, 4.41]]}, {"site": "Pd", "mean": -1.93, "tensor": [[-2.29, 0, 0], [0, -2.29, 0], [0, 0, -1.2]]}, {"site": "O", "mean": -3.5, "tensor": [[-3.35, 0, 0], [0, -3.35, 0], [0, 0, -3.81]]}], "infrared_active_frequencies_cm-1": [44, 76, 309, 401], "permittivity_that_each_adds": [14.5, 2.07, 5.49, 2.01], "other_optical_frequencies_cm-1": [115, 205, 288, 448], "highest_polar_longitudinal_frequency_cm-1": 540}, "ground_state": {"method": "r²SCAN", "program": "dft", "energy_above_hull_meV_per_atom": 89, "magnetic_order": "none"}, "notes_on_the_results": {"notes": ["The k-mesh may be coarse for the vibrations. It wasn't refined further, since a small error in their forces would change the static permittivity by under 4%.", "The least direct gap is only 0.57 eV in r²SCAN, whose gaps are usually too narrow, so the electronic permittivity and the figures that grow with it may be too large. In our tests r²SCAN's ε∞ was 7% above measurement in GaAs, but 29% in Cu₂O, whose band edge has d states.", "Of the 24.1 that the ions add to the mean permittivity, 14.5 comes from the vibration at 44 cm⁻¹ (kinetic energy 74% Pd and 24% La), 5.49 from that at 309 cm⁻¹ (90% O) and 2.07 from that at 76 cm⁻¹ (74% Pd and 26% La). The polar vibrations' mean frequency, weighted by what each adds and taken over inverse squares, is 55 cm⁻¹.", "The lowest optical vibration's kinetic energy is 74% Pd and 24% La, and the highest one's 100% O.", "The structure's symmetry forbids piezoelectricity.", "The remaining notes are on the crystal's structure and ground state.", "In our tests on compounds of Rh, Ir, Pd, Pt or Au with oxygen or a halogen, so narrow a gap in r²SCAN was typically 45 to 65% narrower than HSE06's, which may itself be too wide."], "on_the_method": {"known_error": "In our tests against measurements, in r²SCAN, electronic permittivities over 5, in transition metals' compounds, were typically 16% too high (12 crystals), and static ones from 20 to 40 were 16% off (20, mostly measured at room temperature)."}}, "run_times": {"this_property": ["r²SCAN DFPT Γ-point phonons, permittivity and Born charges with their ground state (5 atoms, 400 k-points, further k-points of its own for the field's response): 36 s on 16 vCPUs (Intel Xeon)."]}}